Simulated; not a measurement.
{"formula": "Tl2NbO3F", "space_group": "I4mm", "property": "effective masses", "method": {"name": "r²SCAN+rVV10 without spin–orbit coupling or phonons, as the bare bands' conductivity masses, averaged over each edge's carriers at 300 K", "program": "The DFT code and BoltzTraP2 26.3.1", "known_error": "In our tests against HSE06 with spin–orbit coupling, r²SCAN's mean masses were 8% off for the electrons of 12 semiconductors and 13% off for the holes of nine, which were mostly too light."}, "notes": ["A carrier's mass is the harmonic mean over directions.", "The distance to the next band is the least at one k-point, among the states within 0.1 eV of the edge.", "Spin–orbit coupling on its heavy atoms can change the masses markedly.", "Values are capped at 50 mₑ. A heavier mass is only rough, and the interpolation's noise can make it far too light.", "Coordinates of k are in the reciprocal axes of the conventional cell.", "The remaining notes are on the crystal's structure and ground state.", "The gap in r²SCAN+rVV10 is typically 20 to 30% too narrow, by our tests."], "values": {"electron_mass_mₑ": 0.49, "electron_masses_by_direction_mₑ": {"in the ab plane": 0.33, "along c": "over 50"}, "electron_density_of_states_mass_mₑ": 1.5, "effective_density_of_conduction_states_at_300_K_per_cm3": 4.7e+19, "conduction_bottom_at": "Γ", "distance_to_the_next_conduction_band_eV": 1.29, "hole_mass_mₑ": 1.0, "hole_masses_by_direction_mₑ": {"in the ab plane": 0.8, "along c": 2.1}, "hole_density_of_states_mass_mₑ": 4.0, "effective_density_of_valence_states_at_300_K_per_cm3": 2e+20, "valence_top_at": "near k = (0.43, 0, 0.91)", "distance_to_the_next_valence_band_eV": 0.51}, "structure": {"cell": {"a": 3.941, "c": 14.914}, "sites": [["Tl", "2a", 0, 0, 0], ["Tl", "2a", 0, 0, 0.3163], ["Nb", "2a", 0, 0, 0.6557], ["O", "2a", 0, 0, 0.7775], ["O", "4b", 0, 0.5, 0.1378], ["F", "2a", 0, 0, 0.5071]], "relaxed_in": "r²SCAN+rVV10", "starting_structure": "a calculated one, made by putting other elements into a structure from the Materials Project or the Crystallography Open Database and relaxing it with the learned potential PET-OMat"}, "ground_state": {"method": "r²SCAN+rVV10", "program": "dft", "energy_above_hull_meV_per_atom": 0, "magnetic_order": "none"}, "notes_on_the_results": {"notes": ["Electrons, whose edge lies at Γ: 0.33 mₑ in the ab plane and over 95000 along c, with a harmonic mean of 0.49. Their density-of-states mass, with all bands and valleys, is 1.51 mₑ. At the edge's own wavevector, the next band lies 1.34 eV higher. Among the states within 0.1 eV of the edge, that vertical distance falls to about 1.29 eV."]}, "run_times": {"this_property": ["r²SCAN+rVV10 single point with band energies, 3 runs (7 atoms, 72 k-points): from 5 s (bands at 2 k-points) to 12 s (bands at 183 k-points) on 4 vCPUs (AMD EPYC), summing to 26 s.", "r²SCAN+rVV10 single point with band energies, 4 runs (7 atoms, 72 k-points): from 6 s (bands at 252 k-points) to 11 s (bands at 320 k-points) on 16 vCPUs (AMD EPYC), summing to 36 s.", "BoltzTraP2, band interpolation and Boltzmann transport (7 atoms, 2 bands, 710 irreducible k-points): 28 s on 4 vCPUs (Intel Xeon).", "Together these used 13 vCPU-minutes."]}}